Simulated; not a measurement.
{"formula": "Rb6MnI8", "space_group": "R-3", "property": "magnetic ground state among collinear orders", "method": {"name": "r²SCAN+U+rVV10 (U = 1.7 eV on Mn)", "program": "dft", "known_error": "On oxides and halides with a U in our tests, it told rightly whether a magnet has a net moment or is an antiferromagnet in 158 of 184, missed measured ordered moments by 0.3 μB on average, and gave an order to 10 of 11 that really have none. Its competing phases and elements may have used any of our builds. Put on one zero, their energies agreed within 0.13 meV per atom in nine of ten, but about one magnetic run in fifty ended in another state."}, "notes": ["The moments are spins alone, and a site's is that within a sphere whose radius is about 0.4 of its atom's shortest bond.", "The values with spin–orbit coupling rest on a further run, with no atom moved and the spins started along c. All the others leave it out.", "In our tests on five chlorides and bromides, the gap in r²SCAN with a U was up to 1.5 eV too narrow.", "With spin–orbit coupling a gap in r²SCAN+U+rVV10 is usually too narrow, so it needn't be nearer the real one than the gap without."], "caution": "Some of these results are doubtful; see the notes after them.", "structure": {"cell": {"a": 10.521, "c": 20.816}, "sites": [["Rb", "18f", 0.0186, 0.4067, 0.9197], ["Mn", "3a", 0, 0, 0], ["I", "6c", 0, 0, 0.3457], ["I", "18f", 0.0085, 0.2355, 0.082]], "relaxed_in": "r²SCAN+U+rVV10 (U = 1.7 eV on Mn)", "starting_structure": "a calculated one from the Alexandria database"}, "values": {"magnetic_order": "ferromagnetic", "kind_of_order_is_decided_in_this_method": false, "net_moment_μB_per_formula_unit": 5.0, "magnetisation_T": 0.088, "site_moments_μB": {"Mn": 4.67}, "with_spin_orbit": {"sizes_of_spin_moments_μB": {"Mn": 4.67}, "net_spin_moment_μB_per_formula_unit": 5.0}, "without_it_on_the_same_k_points": {"sizes_of_spin_moments_μB": {"Mn": 4.67}, "net_spin_moment_μB_per_formula_unit": 5.0}, "list_of_orders": [{"order": "spins opposed in all of the Mn–Mn pairs at 9.22 Å", "energy_meV_per_magnetic_atom": -0.2}, {"order": "spins opposed in 2/3 of the Mn–Mn pairs at 9.22 Å", "energy_meV_per_magnetic_atom": -0.1}, {"order": "spins opposed in 1/3 of the Mn–Mn pairs at 9.22 Å", "energy_meV_per_magnetic_atom": -0.1}, {"order": "parallel spins", "energy_meV_per_magnetic_atom": 0}]}, "ground_state": {"method": "r²SCAN+U+rVV10", "program": "dft", "energy_above_hull_meV_per_atom": 31}, "notes_on_the_results": {"notes": ["By their coarse meshes of k-points, the list's energies can be several meV off.", "The magnetic order is undecided, since the lowest states are too close to rank with confidence. One of them has opposed spins and no net moment, and the values are for another. The spins lie 9.2 Å or more apart and hardly couple, so they would be paramagnetic at all but the lowest temperatures.", "No state is clearly lower than this one, of those found from four collinear starts. The list's distances and energies, per Mn, are from rougher runs with fewer k-points, on the structure relaxed from parallel spins. With the full k-points, and relaxed only where that promised a gain, the best other state lies 0.2 meV per Mn lower. That is so slight that parallel spins are shown by convention. The gap depends on the order: in r²SCAN+U+rVV10 and on the same k-points, another state, with opposed spins and no net moment, has a gap that is 0.12 eV wider."]}}